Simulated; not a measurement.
{"material": "amorphous H₃₀Si₂₉N₂₇C₁₄ at 2.212 g/cm³", "family": "covalent amorphous films", "design": {"base": "Si", "second": "H", "second_percent": 30, "third": "N", "third_percent": 27, "fourth": "C", "fourth_percent": 14, "packing": 85}, "nominal_atomic_percent": {"C": 14.0, "H": 30.0, "N": 27.0, "Si": 29.0}, "method": "One cell of this glass, which learned potentials quenched from the melt and DFT then relaxed. One cell's values scatter about the glass's. Springs hindered gas molecules from forming while it was hot, and where there is Si they also hinder any O from bonding to C or H. The density is an input. So fast a quench leaves far more dangling bonds than a real film has, and the composition may really crystallise or unmix. VASP then calculated the cells in r²SCAN+rVV10 at one k-point, without spin. A cell counts as relaxed if no force is over 0.15 eV/Å. A learned potential proposes how the ions follow a strain or a field, and directions in which it slides are pinned. That can leave one cell's modulus a fifth too high. The moduli are Voigt's averages, an upper bound. Neighbours are counted within 0.4 Å of the sum of their covalent radii but not across four-membered rings, and their means are over the atoms other than hydrogen. The mean bond length averages each kind of bond's median, and leaves out bonds to hydrogen. The formation energy is from the elements' crystals and molecules, whose runs had their own cutoff and k-meshes, with no correction. The electrons' responses are plain r²SCAN's. The spectrum is of independent electrons on a finer mesh, with the empty bands raised by HSE06's shift. The index is at 633 nm, from ε∞ in a finite field, with that spectrum's dispersion. A defect's absorption can pull a cell's index below √ε∞.", "check_against_measurements": {"summary": "Against measurements on deposited films, at their measured densities, this method's mean error, and its root-mean-square error in a change, were: Young's modulus 15% high and 31% (9 cases, and 4 with no value); index 31% high and 76% (10 cases, and 7 with no value); dielectric constant κ 4% low and 23% (13 cases, and 1 with no value). Over amorphous materials of all sorts, they were 1% high and 2% for 50 bond lengths, and 1% high and 13% for 53 coordination numbers. The index did no better than predicting no change. No formation energy or thermal conductivity was compared.", "properties": {"Young's modulus": {"bar": "missed, with an error in a change of 31%, against a bar of 22% and 143% for predicting no change", "least_change_taken_as_resolved": "37%"}, "dielectric constant κ": {"bar": "missed, with an error in a change of 23%, against a bar of 15% and 40% for predicting no change", "least_change_taken_as_resolved": "27%"}, "mean bond length": {"bar": "missed, with an error in a change of 2.7% among films, against a bar of 2% and 22% for predicting no change", "least_change_taken_as_resolved": "4%"}, "mean coordination number": {"bar": "missed, with an error in a change of 13% (15% among films), against a bar of 10% and 69% for predicting no change", "least_change_taken_as_resolved": "17%"}}, "failed": {"refractive index": "an error in a change of 76%, against a bar of 3.5% and 18% for predicting no change"}}, "atoms_in_the_cell": {"C": 18, "H": 39, "N": 35, "Si": 37}, "density_g_per_cm3": 2.212, "youngs_modulus_gpa": 126.677, "mean_coordination": 3.511, "mean_bond_length_angstrom": 1.78, "formation_energy_ev_per_atom": -0.469, "pressure_gpa": -1.473, "static_dielectric_constant": 6.78, "refractive_index": 2.056, "bulk_modulus_gpa": 76.916, "shear_modulus_gpa": 51.684, "electronic_dielectric_constant": 3.982, "hse06_gap_between_levels_at_gamma_ev": 1.61, "failures": [], "structure_from_the_learned_potential": {"cubic_cell_side_angstrom": 11.025, "positions_angstrom": {"C": [[2.032, 9.989, 3.238], [7.687, 4.421, 7.507], [6.056, 2.519, 4.761], [9.618, 6.882, 4.529], [3.595, 2.841, 8.579], [1.432, 9.25, 9.835], [2.1, 1.116, 10.704], [10.233, 5.221, 0.706], [8.981, 9.881, 10.351], [1.656, 5.912, 4.392], [9.585, 9.231, 4.028], [9.497, 5.868, 3.73], [9.761, 8.093, 5.028], [8.784, 0.161, 10.622], [2.444, 8.146, 7.216], [10.218, 5.724, 8.606], [6.783, 3.552, 4.322], [3.946, 10.66, 8.397]], "H": [[2.449, 6.784, 10.134], [10.559, 9.524, 3.624], [0.985, 5.233, 3.873], [3.521, 6.849, 0.837], [1.195, 6.097, 5.365], [6.893, 3.771, 3.263], [1.69, 10.754, 3.93], [0.238, 1.2, 2.805], [1.648, 6.852, 3.836], [1.784, 7.45, 7.747], [3.555, 4.732, 10.368], [1.59, 10.171, 2.259], [0.661, 9.993, 10.011], [9.008, 0.654, 2.237], [9.074, 4.903, 3.97], [1.718, 1.108, 0.7], [10.969, 10.91, 1.099], [6.598, 4.362, 7.615], [10.734, 5.884, 11.007], [9.762, 9.308, 10.848], [0.939, 8.287, 9.707], [10.111, 3.244, 3.299], [4.589, 3.285, 8.74], [8.369, 9.316, 9.658], [7.299, 4.243, 4.972], [2.05, 9.205, 10.735], [7.883, 4.662, 6.46], [10.943, 8.434, 7.33], [1.663, 9.03, 3.602], [10.638, 6.542, 9.201], [8.87, 9.58, 2.204], [9.203, 10.111, 4.558], [9.133, 2.041, 5.631], [10.545, 5.97, 7.58], [2.855, 0.342, 10.638], [10.794, 7.499, 1.985], [1.27, 0.878, 10.037], [7.358, 10.354, 3.703], [4.298, 8.564, 3.639]], "N": [[9.592, 2.496, 6.414], [5.855, 1.525, 1.879], [5.166, 8.555, 10.129], [3.292, 3.871, 5.693], [4.923, 10.917, 3.971], [1.443, 3.435, 2.082], [3.993, 4.834, 2.965], [8.931, 4.757, 0.131], [4.391, 7.097, 1.305], [6.208, 6.914, 3.166], [5.944, 0.191, 10.424], [8.152, 6.893, 1.296], [9.186, 10.153, 7.0], [9.676, 2.954, 9.138], [3.967, 3.086, 0.642], [6.203, 8.681, 5.452], [0.983, 3.574, 7.469], [4.299, 6.522, 5.3], [1.225, 3.778, 10.269], [10.119, 2.484, 0.746], [6.837, 0.308, 5.97], [7.218, 2.636, 10.723], [7.523, 1.416, 8.169], [6.193, 4.75, 1.144], [6.691, 9.723, 8.138], [8.77, 8.843, 2.898], [6.454, 9.261, 1.518], [5.385, 7.296, 7.69], [2.879, 1.154, 6.211], [3.486, 2.172, 3.432], [7.069, 6.245, 9.737], [1.026, 2.549, 4.837], [4.178, 10.108, 1.328], [3.186, 5.582, 7.832], [8.168, 7.457, 7.401]], "Si": [[2.465, 9.688, 8.33], [2.739, 2.378, 5.005], [3.96, 1.227, 7.605], [5.197, 5.809, 2.153], [5.376, 7.542, 4.492], [7.317, 1.088, 9.945], [5.809, 3.026, 0.783], [0.399, 2.594, 3.255], [3.854, 6.934, 6.955], [0.077, 4.001, 8.913], [9.824, 0.805, 0.999], [5.754, 10.937, 1.109], [2.731, 3.994, 7.359], [3.496, 5.909, 9.532], [7.746, 10.844, 7.35], [7.375, 8.037, 2.297], [5.11, 1.544, 3.469], [5.499, 7.0, 9.403], [2.767, 2.766, 10.284], [0.276, 2.375, 6.402], [1.372, 0.311, 6.77], [3.355, 5.234, 4.571], [5.373, 10.031, 9.236], [3.204, 3.401, 2.195], [6.638, 8.301, 7.157], [9.416, 8.538, 6.788], [8.615, 2.808, 7.805], [8.281, 5.988, 8.404], [7.505, 5.668, 0.29], [1.12, 9.046, 6.241], [5.984, 1.689, 6.464], [6.359, 10.287, 4.746], [8.91, 3.147, 10.709], [9.727, 6.482, 1.979], [0.36, 3.719, 0.749], [4.988, 8.629, 0.789], [3.84, 9.994, 3.007]]}}, "structure_relaxed_by_dft": {"cubic_cell_side_angstrom": 11.025, "positions_angstrom": {"C": [[2.006, 9.806, 3.133], [7.584, 4.325, 7.604], [6.185, 2.457, 4.801], [9.347, 6.852, 4.513], [3.654, 2.926, 8.605], [1.416, 9.302, 9.733], [2.15, 1.133, 10.71], [10.25, 5.224, 0.671], [8.995, 9.853, 10.442], [1.649, 6.025, 4.324], [9.355, 9.198, 4.2], [9.199, 5.857, 3.667], [9.536, 7.993, 5.101], [8.819, 0.152, 10.64], [2.515, 8.281, 7.079], [10.191, 5.634, 8.585], [7.112, 3.285, 4.302], [3.973, 10.727, 8.385]], "H": [[2.438, 6.863, 10.149], [10.362, 9.595, 3.996], [0.908, 5.298, 3.989], [3.536, 6.839, 0.823], [1.262, 6.452, 5.257], [7.27, 3.409, 3.231], [1.521, 10.758, 3.357], [0.267, 1.258, 2.819], [1.676, 6.832, 3.582], [1.753, 7.573, 7.457], [3.525, 4.823, 10.412], [1.669, 9.469, 2.146], [0.611, 10.016, 9.909], [9.047, 0.676, 2.272], [8.204, 5.414, 3.618], [1.763, 1.126, 0.708], [11.01, 10.91, 1.132], [6.598, 4.168, 8.061], [10.723, 5.904, 10.968], [9.764, 9.297, 10.984], [0.956, 8.325, 9.562], [10.132, 3.326, 3.324], [4.636, 3.388, 8.8], [8.389, 9.256, 9.763], [7.8, 3.862, 4.913], [2.027, 9.249, 10.64], [7.395, 4.568, 6.553], [10.684, 7.941, 7.728], [1.653, 9.064, 3.867], [10.651, 6.478, 9.111], [8.758, 9.763, 2.383], [8.851, 9.998, 4.756], [9.193, 2.284, 5.547], [10.475, 5.828, 7.534], [2.914, 0.364, 10.641], [10.816, 7.449, 2.084], [1.326, 0.888, 10.033], [7.274, 10.4, 3.654], [4.334, 8.563, 3.606]], "N": [[9.656, 2.511, 6.424], [5.856, 1.525, 1.89], [5.136, 8.568, 10.106], [3.308, 3.985, 5.69], [4.879, 10.92, 4.009], [1.47, 3.474, 2.081], [4.001, 4.875, 2.967], [8.943, 4.743, 0.123], [4.417, 7.091, 1.271], [6.223, 6.929, 3.149], [5.962, 0.192, 10.419], [8.194, 6.904, 1.281], [9.252, 10.055, 7.092], [9.707, 2.904, 9.144], [3.999, 3.125, 0.644], [6.219, 8.69, 5.45], [1.039, 3.555, 7.488], [4.31, 6.564, 5.293], [1.246, 3.774, 10.266], [10.158, 2.481, 0.749], [6.882, 0.267, 5.999], [7.24, 2.617, 10.729], [7.563, 1.378, 8.154], [6.229, 4.747, 1.177], [6.723, 9.688, 8.155], [8.722, 8.912, 2.942], [6.464, 9.252, 1.468], [5.393, 7.288, 7.687], [3.002, 1.327, 6.24], [3.529, 2.235, 3.44], [7.045, 6.228, 9.757], [1.082, 2.636, 4.831], [4.191, 10.127, 1.343], [3.149, 5.662, 7.846], [8.147, 7.397, 7.432]], "Si": [[2.443, 9.806, 8.229], [2.795, 2.482, 5.013], [4.035, 1.323, 7.648], [5.221, 5.82, 2.156], [5.416, 7.545, 4.495], [7.342, 1.067, 9.938], [5.84, 3.029, 0.794], [0.423, 2.659, 3.276], [3.853, 7.012, 6.949], [0.103, 3.972, 8.908], [9.861, 0.806, 1.019], [5.765, 10.943, 1.099], [2.756, 4.052, 7.369], [3.466, 5.977, 9.537], [7.821, 10.773, 7.364], [7.407, 8.053, 2.266], [5.123, 1.546, 3.5], [5.5, 7.01, 9.399], [2.799, 2.796, 10.283], [0.355, 2.34, 6.407], [1.53, 0.333, 6.569], [3.341, 5.316, 4.559], [5.379, 10.037, 9.202], [3.23, 3.444, 2.195], [6.676, 8.269, 7.159], [9.552, 8.422, 6.923], [8.656, 2.784, 7.797], [8.258, 5.948, 8.402], [7.527, 5.667, 0.302], [1.196, 9.183, 6.021], [6.086, 1.661, 6.548], [6.344, 10.297, 4.761], [8.94, 3.132, 10.708], [9.753, 6.423, 2.002], [0.383, 3.728, 0.745], [4.978, 8.642, 0.765], [3.832, 9.974, 3.02]]}}, "run_times": ["melt and quenches on learned NEPs in LAMMPS, and an anneal on PET-MAD-S 1.6, 6 runs (127 to 130 atoms): 3,832 to 4,075 s each on 4 vCPUs (Intel Xeon).", "r²SCAN+rVV10 relaxation in VASP, 6 runs (127 to 130 atoms): 359 to 1,983 s each on 16 vCPUs (AMD EPYC).", "r²SCAN response to a field in VASP, 4 runs (127 to 130 atoms): 887 to 1,617 s each on 16 vCPUs (AMD EPYC, Intel Xeon).", "r²SCAN+rVV10 force constants in VASP, 4 runs (127 to 130 atoms): 515 to 1,048 s each on 16 vCPUs (AMD EPYC, Intel Xeon).", "r²SCAN+rVV10 elastic constants in VASP, 6 runs (127 to 130 atoms): 770 to 1,396 s each on 16 vCPUs (AMD EPYC, Intel Xeon).", "HSE06 levels in VASP, 4 runs (127 to 130 atoms): 107 to 151 s each on 16 vCPUs (AMD EPYC, Intel Xeon).", "r²SCAN optical spectrum in VASP, 4 runs (127 to 130 atoms): 393 to 697 s each on 16 vCPUs (AMD EPYC, Intel Xeon).", "r²SCAN response to a field in VASP (again, by damped steps, as the Born charges had missed their sum rule) (130 atoms): 2,289 s on 16 vCPUs (AMD EPYC)."]}